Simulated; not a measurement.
{"formula": "Sc2Ir5Si3", "space_group": "Cmc2_1", "property": "orbital make-up of the electronic states", "method": {"name": "r²SCAN, with Löwdin's projections of the states", "program": "our DFT code", "known_error": "In our tests on 61 crystals, our DFT code and VASP agreed within 0.05 eV on a centre and 1 point on a share nine times in ten, but another choice of orbitals often changes a share by 10 to 60% of itself, and typically moves a centre by 0.1 eV, or by 0.3 for an early metal's d and 0.7 for a metal's p."}, "notes": ["Our DFT code projects the states on free atoms' orbitals, made orthogonal by Löwdin's method, and our own script averages over energy, so counts and shares are approximate.", "A shell's centre is the mean energy of the middle 80% of its filled states, over all its element's atoms, and its marks are the means around their 10% and 90% points. Its count includes its share of the bonds, so a formally empty shell has one too.", "Energies are from the Fermi level, and states are counted down to −12 eV, or −17 for Sc 3d and Si 3p. A shell may have gaps between its marks, so its centre is a mean and needn't be a level. Weight in a distant band can pull a mark far out, and the centre too.", "Densities of states are of both spins, and are converged to about 5%, except beside narrow peaks and in dips. Those at the Fermi level are averaged over about 0.1 eV, so beside a steep edge they take in its tail.", "The rest of the states lies in shells that aren't named, such as most elements' outer s, or in no orbital, as between the atoms. Most metals' empty p shells aren't projected on, so their neighbours' counts and shares take in part of that weight.", "The d shell of Sc is wide enough to take in part of the neighbours' states, so its weight in the filled states and at the Fermi level can be too high.", "These states are calculated without spin–orbit coupling, which would split Ir 5d."], "structure": {"cell": {"a": 3.954, "b": 23.232, "c": 6.483}, "sites": [["Sc", "4a", 0, 0.0215, 0], ["Sc", "4a", 0, 0.3255, 0.0201], ["Ir", "4a", 0, 0.0976, 0.3521], ["Ir", "4a", 0, 0.2074, 0.2378], ["Ir", "4a", 0, 0.2068, 0.8264], ["Ir", "4a", 0, 0.3696, 0.5388], ["Ir", "4a", 0, 0.4443, 0.1602], ["Si", "4a", 0, 0.1099, 0.7366], ["Si", "4a", 0, 0.2669, 0.531], ["Si", "4a", 0, 0.4571, 0.7905]], "relaxed_in": "r²SCAN", "starting_structure": "a calculated one from the Alexandria database"}, "values": {"filled_shells": {"Sc 3d": {"electrons_per_atom": 1.9, "centre_eV": -2.71, "lower_mark_eV": -7.1, "upper_mark_eV": -0.4}, "Ir 5d": {"electrons_per_atom": 8.1, "centre_eV": -3.49, "lower_mark_eV": -6.1, "upper_mark_eV": -1.3}, "Si 3p": {"electrons_per_atom": 2.9, "centre_eV": -4.76, "lower_mark_eV": -7.2, "upper_mark_eV": -1.3}}, "states_at_the_fermi_level_per_eV_per_atom": 0.2, "mean_states_per_eV_per_atom_in_ranges_from_the_fermi_level": {"−1.5 to 0 eV": 0.58, "−0.3 to 0 eV": 0.32, "0 to 0.3 eV": 0.21, "0 to 1.5 eV": 0.46}, "shares_at_the_fermi_level_percent": {"Ir 5d": 44, "Sc 3d": 28, "Si 3p": 15, "the rest": 13}, "states_at_the_fermi_level_per_eV_per_atom_of_its_element": {"Sc 3d": 0.29, "Ir 5d": 0.18, "Si 3p": 0.1}}, "ground_state": {"method": "r²SCAN", "program": "our DFT code", "energy_above_hull_meV_per_atom": 61, "magnetic_order": "none"}, "notes_on_the_results": {"notes": ["Within 1.5 eV of the Fermi level the density of states, per eV and atom and averaged over about 0.1 eV, is highest (1.02) at −1.45 eV. Within 1.5 eV of the Fermi level it is lowest (0.18) at +0.10 eV."]}, "run_times": {"this_property": ["Our DFT code, r²SCAN single point with density of states (20 atoms, 486 k-points, 2,890-point k-mesh for the density of states): 2.9 min on 16 vCPUs (AMD EPYC)."]}}